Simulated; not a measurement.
{"formula": "CaMgGe2O6", "space_group": "C2/c", "property": "point defect", "of": {"defect": "Li on Mg's site"}, "method": {"name": "DD-RSH-CAM supercell at one k-point, with the atoms held where r²SCAN left them after a search in PBEsol, and corrected for its size", "program": "VASP 6.6.1, with our DFT code for the band gap and the permittivities, and pydefect 0.10.1 for the correction", "known_error": "Four deep acceptors' levels were 0.4 to 1.2 eV deeper than measured."}, "notes": ["Charges from +3 to −1 were calculated, in a supercell of 80 atoms whose images lie 10.1 Å apart. There, at one mean-value k-point, away from Γ, VASP relaxed 18 defect structures with PBEsol, and then, with r²SCAN, the best at each charge that the defect held. A relaxation stops, often at its first step in the second functional, once it is predicted to gain under 4 meV more in the first or 8 meV in the second, and that gain is counted. One that runs out of steps may have up to 50 meV left. The size correction (after Kumagai and Oba) uses a static permittivity of 8.4 to 9.5 by axis.", "This Li has no valence electron left to give once the defect's charge is −1, so at +3 the further holes are on the host's atoms, some of which may have formed a new bond. Only the nearest neighbours are listed, so longer bonds may be left out.", "The remaining notes are on the crystal's structure and ground state.", "The gap in r²SCAN is typically 20 to 30% too narrow, by our tests."], "caution": "Some of these results are doubtful; see the notes after them.", "values": {"host_band_gap_eV": 7.15, "stable_charges": null, "transition_levels": [{"charges": "+3/+2", "above_valence_band_eV": 1.45, "below_conduction_band_eV": 5.71}, {"charges": "+2/0", "above_valence_band_eV": null, "below_conduction_band_eV": null}, {"charges": "0/-1", "above_valence_band_eV": 2.57, "below_conduction_band_eV": 4.59}]}, "structure": {"cell": {"a": 10.124, "b": 8.95, "c": 5.432, "beta": 105.28}, "sites": [["Ca", "4e", 0, 0.1949, 0.25], ["Mg", "4e", 0, 0.5886, 0.25], ["Ge", "8f", 0.2156, 0.0991, 0.7727], ["O", "8f", 0.1081, 0.4089, 0.1333], ["O", "8f", 0.1355, 0.2633, 0.6591], ["O", "8f", 0.1411, 0.0286, 0.0144]], "relaxed_in": "r²SCAN", "starting_structure": "a calculated one from the Materials Cloud three-dimensional crystals database, as copied in the data set Massive Atomic Diversity"}, "ground_state": {"method": "r²SCAN", "program": "our DFT code", "energy_above_hull_meV_per_atom": 0, "magnetic_order": "none"}, "notes_on_the_results": {"notes": ["VASP then ran DD-RSH-CAM on six of the defect's structures and on the perfect cell, with the atoms held. Those are the states that were stable in r²SCAN or might become so, and the hybrid hasn't tested any other charge. The valence-band top is the perfect cell's highest level, moved by r²SCAN's step from its k-point to the true top, and the gap of 7.2 eV is DD-RSH-CAM's by our DFT code. DD-RSH-CAM's share of exact exchange falls from 100% at short range to 31% at long range, which is the inverse of the crystal's electronic permittivity, and is half way between at 0.3 Å.", "The study in r²SCAN has these doubts. The closed shell at a charge of +1 came out unstable beside a stable open one, from whose structure it wasn't started. So a lower form or spin of it may have been missed, and its energy and levels aren't settled. By this method a hole also traps itself in the perfect crystal, by 0.79 eV, so no more than the rest of its depth binds it to the defect. The hybrid ran only on its structures, so a level beside a charge of +1 isn't settled here either.", "As the Fermi level rises through the gap, the defect's charge seems to go from +3 to +2, then 0, then −1. (+3/+2) lies 1.45 eV above the valence-band top and 5.71 eV below the conduction-band bottom. (+2/0) isn't settled, and came out 2.50 eV above the valence-band top and 4.65 eV below the conduction-band bottom. It takes more than one electron at once (negative U), and there the charge +1 lies 0.27 eV higher. (0/−1) lies 2.57 eV above the valence-band top and 4.59 eV below the conduction-band bottom.", "Counting from the valence-band top, the study from r²SCAN's energies, in HSE06's gap of 5.2 eV, has (+3/+2) at 0.22 eV; (+2/0) unsettled at 0.72 eV; (0/−1) at 1.52 eV. That puts (+3/+2) 4.95 eV and (0/−1) 3.65 eV below HSE06's conduction-band bottom. That study's energy at a charge of 0 isn't plain r²SCAN's, whose self-interaction tends to spread a carrier. The trapped hole's energy is taken from its orbital, as calculated in the same structure without that carrier. Not all of that study's levels are settled.", "At a charge of −1, it has 6 O at 2.09 to 2.19 Å, where Mg had 6 O at 2.06 to 2.13 Å. At a charge of 0, with one unpaired electron and 88% of the atoms' spin on one O, it has 6 O at 2.00 to 2.41 Å, where Mg had 6 O at 2.06 to 2.13 Å. At a charge of +2, with one unpaired electron and 74% of the atoms' spin on one O, it has 4 O at 1.88 to 2.01 Å, where Mg had 6 O at 2.06 to 2.13 Å (of which 2 O are now 2.30 to 2.45 Å away), and lies 0.5 Å off the site, and one O atom has moved 1.7 Å off its site. At a charge of +3, it has 4 O at 1.84 to 1.96 Å, where Mg had 6 O at 2.06 to 2.13 Å (of which 2 O are now 2.42 to 2.46 Å away), and lies 0.6 Å off the site, and one O atom has moved 1.9 Å off its site.", "At a charge of +3, DD-RSH-CAM leaves a force of 3.4 eV/Å, net of any in the perfect cell, on an atom, so that state might gain up to some tenths of an eV by relaxing. With self-interaction taken out, the study in r²SCAN traps a hole 1.52 eV from the valence-band top, at a charge of 0. Methods can differ by half an eV or more on such a carrier, even on one structure.", "In the study in r²SCAN, the last hole at a charge of +3 is bound hardly more deeply, if at all, than one that traps itself in the perfect crystal, which gains 0.79 eV with its self-interaction avoided. So it may belong or pass to the host, and that charge may not be stable. In our tests on nine oxides of Zn, Cd or main-group metals, DD-RSH-CAM's gap was always wider than the measured one, by 0.7 eV on average. So this gap may be too wide, and levels may lie nearer one edge or both than is given."]}, "run_times": {"this_property": ["Our DFT code, r²SCAN DFPT permittivity and Born charges with their ground state (20 atoms, 48 k-points, further k-points of its own for the field's response): 20 s on 16 vCPUs (AMD EPYC).", "Our DFT code, RPA@r²SCAN dielectric matrix at one q-point with its ground state (20 atoms, 2 k-points, 990 empty bands, 150 eV screening cutoff): 21 s on 16 vCPUs (AMD EPYC).", "Our DFT code, DD-RSH-CAM single point (20 atoms, 30 k-points): 63 s on 16 vCPUs (AMD EPYC).", "Our DFT code, DD-RSH-CAM's screened stand-in single point with band energies (20 atoms, 30 k-points, bands at 1 k-point): 75 s on 16 vCPUs (AMD EPYC).", "Our DFT code, r²SCAN single point (20 atoms, 48 k-points): 13 s on 4 vCPUs (AMD EPYC).", "Our DFT code, HSE06 single point with band energies (20 atoms, 30 k-points, bands at 1 k-point): 58 s on 16 vCPUs (AMD EPYC).", "Our DFT code, r²SCAN single point with band energies (20 atoms, 90 k-points, bands at 4 k-points): 18 s on 4 vCPUs (AMD EPYC).", "Our DFT code, r²SCAN DFPT Γ-point phonons, permittivity and Born charges with their ground state (20 atoms, 48 k-points, further k-points of its own for the field's response): 53 s on 16 vCPUs (Intel Xeon).", "pydefect, finite-size charge corrections, 30 runs: 1 to 3 s each on 4 vCPUs, summing to 60 s.", "Its runs, timed or not, include those on the perfect crystal, and the semilocal search for the defect's structures."]}}